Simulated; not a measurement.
{"formula": "Ti2Sn", "space_group": "P6_3/mmc", "property": "plasma frequency and Fermi velocity", "method": {"name": "r²SCAN", "program": "The DFT code and BoltzTraP2 26.3.1", "known_error": "In our tests on 28 metals, its plasma frequencies missed the measured ones by 13% in the median and were mostly too high, most of all in the magnets Fe and FeSn, at 1.7 and 2.6 times the measured."}, "notes": ["The remaining notes are on the crystal's structure and ground state.", "A real form can lie above another if it is made at high pressure or temperature. DFT can also misrank two forms, as r²SCAN puts rutile above anatase, and hcp Co above bcc."], "caution": "Some of these results are doubtful; see the notes after them.", "structure": {"cell": {"a": 4.734, "c": 5.626}, "sites": [["Ti", "2a", 0, 0, 0], ["Ti", "2c", "1/3", "2/3", 0.25], ["Sn", "2d", "1/3", "2/3", 0.75]], "relaxed_in": "r²SCAN", "starting_structure": "a measured one from the Crystallography Open Database"}, "values": {"plasma_frequency_eV": null, "rms_fermi_velocity_1e5_m_per_s": null, "resistivity_times_mean_free_path_1e-16_ohm_m2": null}, "ground_state": {"method": "r²SCAN", "program": "dft", "energy_above_hull_meV_per_atom": 14, "magnetic_order": "none"}, "notes_on_the_results": {"notes": ["BoltzTraP2 interpolated the bands from 2448 irreducible k-points. The sums over the Fermi surface are at 300 K, without spin–orbit coupling. The plasma frequency is Drude's, unscreened. All electrons are taken to have one mean free path λ, which isn't calculated. Correlations that make electrons heavier are left out. The figures below failed a check, so they are only a guide, and aren't given as values.", "The plasma frequency is 1.08 eV in the ab plane and 1.98 along c, with a root mean square of 1.45. The root-mean-square velocity is 2.65 × 10⁵ m/s.", "The resistivity times λ is 112 × 10⁻¹⁶ Ω m² in the ab plane and 36.4 along c, with a harmonic mean of 66.2.", "These figures aren't settled: between the two densest k-meshes that were used, the lowest, the middle and the highest plasma frequency differ by 0.07, 0.07 and 0.15 eV, and their root mean square by 7%.", "The remaining notes are on the crystal's structure and ground state.", "The crystal lies 14 meV per atom above another structure of this formula, one from Alexandria in space group Pnma."]}, "run_times": {"this_property": ["r²SCAN single point with band energies, 6 runs (6 atoms, 567 k-points): from 7 s (bands at 168 k-points) to 25 s (bands at 320 k-points) on 4 vCPUs, summing to 1.7 min.", "r²SCAN single point with band energies, 3 runs (6 atoms, 567 k-points): from 9 s (bands at 378 k-points) to 28 s (bands at 2,448 k-points) on 16 vCPUs (AMD EPYC), summing to 50 s.", "BoltzTraP2, band interpolation and Boltzmann transport, 5 runs (6 atoms): from 4 s (8 bands, 70 irreducible k-points) to 64 s (8 bands, 2,448 irreducible k-points) on 4 vCPUs (AMD EPYC), summing to 89 s.", "Together these used 26 vCPU-minutes."]}}